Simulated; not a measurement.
{"formula": "Ba6RhPt2Au", "space_group": "R3", "property": "magnetic moments under pressure", "method": {"name": "r²SCAN, from cells of slightly less and more volume with the shape and atoms relaxed, at 0 K", "program": "dft", "known_error": "In our tests of r²SCAN on three strongly magnetic metals, the net moment's fall with pressure was within 12% of the measured one in two of them, but three times too small in YFe₂, and in 29 crystals whose d ln m/d ln V was 1 or more, another meta-GGA found no magnetic order in half, and typically differed by a factor of two in the rest."}, "notes": ["The values leave out spin–orbit coupling."], "caution": "The crystal's structure or ground state is in some doubt; see the notes after the results.", "values": {"log_moment_slope_with_log_volume": -2.32, "hydrostatic_bulk_modulus_GPa": 25.8}, "structure": {"cell": {"a": 7.83, "c": 22.25}, "sites": [["Ba", "9b", 0.0008, 0.3376, 0], ["Ba", "9b", 0.034, 0.6828, 0.494], ["Rh", "3a", 0, 0, 0.742], ["Pt", "3a", 0, 0, 0.4151], ["Pt", "3a", 0, 0, 0.9207], ["Au", "3a", 0, 0, 0.2395]], "relaxed_in": "r²SCAN", "starting_structure": "a calculated one from the Alexandria database"}, "ground_state": {"method": "r²SCAN", "program": "dft", "energy_above_hull_meV_per_atom": 53, "magnetic_order": "ferromagnetic", "kind_of_order_is_decided_in_this_method": false}, "notes_on_the_results": {"notes": ["With 2% less and more volume (steps of 0.02 in ln V), and the shape and atoms relaxed, in the same magnetic order, the pressure changes by +0.53 and −0.50 GPa, which is a bulk modulus of 25.8 GPa. Each 1% of volume changes a by 0.34% and c by 0.32%.", "The integral of the spin density's size, which is 0.06 μB per atom, changes by +5.14% when squeezed and by −4.12% when stretched, so d ln m/d ln V is −2.32. The net moment changes by +0.004 and −0.003 μB per formula unit.", "The remaining notes are on the crystal's structure and ground state.", "The magnetic order is undecided, since no order with opposed spins was tried. DFT often gives a metal weak moments that the real one lacks, so this one's may not be real."]}, "run_times": {"this_property": ["r²SCAN relaxation in a fixed cell, 5 runs (10 atoms, 245 k-points, spin-polarised): from 62 s (2 steps) to 3.4 min (4 steps) on 16 vCPUs, summing to 10 min."]}}